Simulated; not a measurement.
{"formula": "TlInS2", "space_group": "C2/c", "property": "band gap", "method": {"name": "HSE06, without phonons or spin–orbit coupling, but for the values that name the coupling", "program": "dft", "known_error": "In our tests on 150 semiconductors to which it gave 1 to 4 eV, HSE06 missed the measured gap by 0.3 eV on average, and was up to about 1 eV too narrow in ionic ones."}, "notes": ["The change that spin–orbit coupling makes to the gap is from HSE06 made self-consistent with it.", "In our tests on 16 gaps under 4 eV, HSE06 with the coupling was 0.2 eV narrower than measured on average, and it can be 1 eV narrower in an ionic crystal."], "caution": "The crystal's structure or ground state is in some doubt; see the notes after the results.", "values": {"band_gap_eV": 2.15, "gap_type": "direct", "valence_top_at": "Γ", "conduction_bottom_at": "Γ", "least_direct_gap_eV": 2.15, "band_gap_with_spin_orbit_eV": 2.05, "least_direct_gap_with_spin_orbit_eV": 2.05}, "measured": ["Measured: band gap 2.2 eV (indirect).", "Measured: smallest direct gap 2.58 eV (layered, 10 K, absorption and reflection spectroscopy).", "Measured: smallest direct gap 2.28 eV (monoclinic layered, 300 K, optical measurements)."], "structure": {"cell": {"a": 10.951, "b": 10.943, "c": 15.078, "beta": 107.16}, "sites": [["Tl", "8f", 0.0676, 0.2351, 0.3817], ["Tl", "8f", 0.1907, 0.487, 0.122], ["In", "8f", 0.0863, 0.1537, 0.6522], ["In", "8f", 0.1648, 0.399, 0.8574], ["S", "4e", 0, 0.4697, 0.25], ["S", "4e", 0, 0.9831, 0.25], ["S", "8f", 0.0598, 0.2923, 0.9577], ["S", "8f", 0.1881, 0.0498, 0.5476], ["S", "8f", 0.2365, 0.2311, 0.2354]], "relaxed_in": "r²SCAN+rVV10", "starting_structure": "a calculated one from the Materials Project"}, "ground_state": {"method": "r²SCAN+rVV10", "program": "dft", "energy_above_hull_meV_per_atom": 35, "band_gap_eV": 1.78, "band_gap_with_spin_orbit_eV": 1.68, "magnetic_order": "none"}, "notes_on_the_results": {"notes": ["The remaining notes are on the crystal's structure and ground state.", "The crystal's relaxation moved far from the starting structure.", "The crystal lies 35 meV per atom above another structure of this formula, a measured one (COD 7222901) in space group P6_3/mmc."]}, "run_times": {"this_property": ["HSE06 single point with band energies (32 atoms, 9 k-points, bands at 6 k-points): 36 s on 32 vCPUs (AMD EPYC).", "HSE06 single point (32 atoms, 9 k-points): 27 s on 32 vCPUs (Intel Xeon).", "HSE06+SOC single point (32 atoms, 9 k-points): 3.5 min on 32 vCPUs (Intel Xeon).", "Together these used 2.4 vCPU-hours."]}}